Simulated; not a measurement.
{"formula": "Ti3SiO", "space_group": "Cmcm", "property": "Raman spectrum", "method": {"name": "harmonic modes at Γ, from force constants by perturbation theory in r²SCAN", "program": "The DFT code, with our own scripts for the modes and their symmetries", "known_error": "In our tests on 8 metals, half of 23 measured Raman lines were met within 2.1%, but three were 13 to 15% off."}, "notes": ["The lines' areas aren't calculated.", "The k-points can move a metal's low modes far: in our tests a denser mesh raised one by half in one metal, and made a large imaginary one real in another."], "caution": "Some of these results are doubtful; see the notes after them.", "structure": {"cell": {"a": 3.15, "b": 10.365, "c": 7.94}, "sites": [["Ti", "4c", 0, 0.05, 0.25], ["Ti", "8f", 0, 0.3618, 0.0512], ["Si", "4c", 0, 0.7412, 0.25], ["O", "4a", 0, 0, 0]], "relaxed_in": "r²SCAN", "starting_structure": "a calculated one from the Alexandria database"}, "values": {"lines_allowed_by_symmetry": 12, "strongest_line_cm-1": null, "strongest_line_percent_of_area": null, "strongest_line_efficiency_1e-9_per_cm_per_sr": null, "total_efficiency_1e-9_per_cm_per_sr": null, "lines": [{"frequency_cm-1": 170, "symmetry": "B1g", "kinetic_energy_and_motion": "Ti 82%, Si 18%"}, {"frequency_cm-1": 207, "symmetry": "Ag", "kinetic_energy_and_motion": "Ti 71%, Si 29%"}, {"frequency_cm-1": 222, "symmetry": "B3g", "kinetic_energy_and_motion": "Ti 93%"}, {"frequency_cm-1": 231, "symmetry": "B2g", "kinetic_energy_and_motion": "Ti 100%"}, {"frequency_cm-1": 241, "symmetry": "Ag", "kinetic_energy_and_motion": "Ti 92%"}, {"frequency_cm-1": 257, "symmetry": "B1g", "kinetic_energy_and_motion": "Ti 95%"}, {"frequency_cm-1": 275, "symmetry": "B3g", "kinetic_energy_and_motion": "Ti 99%"}, {"frequency_cm-1": 289, "symmetry": "Ag", "kinetic_energy_and_motion": "Ti 100%"}, {"frequency_cm-1": 335, "symmetry": "B3g", "kinetic_energy_and_motion": "Ti 70%, Si 30%"}, {"frequency_cm-1": 362, "symmetry": "B1g", "kinetic_energy_and_motion": "Si 78%, Ti 22%"}, {"frequency_cm-1": 401, "symmetry": "Ag", "kinetic_energy_and_motion": "Si 63%, Ti 37%"}, {"frequency_cm-1": 402, "symmetry": "B3g", "kinetic_energy_and_motion": "Si 62%, Ti 38%"}], "optical_modes_by_where_symmetry_allows_them": {"Raman": "4Ag + 3B1g + B2g + 4B3g", "infrared": "5B1u + 5B2u + 3B3u", "neither Raman nor infrared": "2Au"}}, "ground_state": {"method": "r²SCAN", "program": "dft", "energy_above_hull_meV_per_atom": 0, "magnetic_order": "none"}, "notes_on_the_results": {"notes": ["In r²SCAN the crystal has no gap, so any laser would be in resonance.", "A separate calculation of its harmonic spectrum, by frozen waves, found no imaginary mode at its own wavevectors."]}, "run_times": {"this_property": ["r²SCAN DFPT Γ-point phonons with their ground state (10 atoms, 800 k-points): 17 min on 16 vCPUs (Intel Xeon)."]}}